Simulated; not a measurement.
{"defect": "a vacancy of O", "passivant": "N", "place": "0.3 Å into the amorphous Al₂O₃ from interface 1, the upper (110) face of In₀.₅Ga₀.₅As under Al₂O₃", "stack": "Al₂O₃ on In₀.₅Ga₀.₅As(110)", "series": ["the passivants of one O vacancy (at O114, a vacancy of O) in a stack of Al₂O₃ on In₀.₅Ga₀.₅As(110), by the passivant"], "model": "The clean cell has 262 atoms and is 11.8 × 12.5 Å in the plane. It repeats 18 Å of In₀.₅Ga₀.₅As and 12 Å of amorphous Al₂O₃, with no vacuum. The cell is a periodic stack of 18 Å of In₀.₅Ga₀.₅As(110), at its own r²SCAN lattice in the plane, and 12 Å of amorphous Al₂O₃, of about 3.2 g/cm³. The alloy is ordered, with In and Ga in alternate (110) planes, and Ga in the outer ones. The channel's two faces have 8 Ga–O, 4 As–Al, 2 Ga–H and 2 As–H bonds. The film has just enough oxygen to close every shell. The learned potentials NEP89 and PET-MAD melted the film and cooled it over about 110 ps, with restraints that kept the faces' chosen bonds, the layers and a small dipole, and kept it from crystallising. It was chosen from several such quenches for a clean gap and a weak field in the channel, in r²SCAN. r²SCAN made and undid 12 defects in it, to let it settle, and relaxed its atoms and its period. A real interface has many local structures, and this is only one model. Its faces' As was allowed to bond to the film's metal but not to O, which sets a large dipole. Six As and two Ga atoms there are threefold. In HSE06 the film's bands, and probably its defects' levels with them, lie 1.5 eV lower against the channel than on a cation-terminated (001) face, and the barrier for electrons is 1.2 eV in place of 2.8. Measured barriers are nearer the latter.", "method": "Plane-wave PAW DFT in our DFT code, with waves that fade out about a cutoff of 510 eV and end at 561, the one k-point (¼, ¼, ¼) and 0.01 eV of Gaussian smearing. The meta-GGA r²SCAN and the screened hybrid HSE06 each relaxed all the atoms, at a fixed lattice. The learned potential PET-MAD, which knows no charge, relaxed 46 starts of the bare defect and 46 with the passivant, and proposed their forms. Rough neutral single points, and then the relaxed states' orbitals, suggested which charges could be stable with the Fermi level between about -1.6 and 1.3 eV on HSE06's scale below. No charge past ±4 was tried, nor past ±2 in a cell that differs from the clean one only by an O atom or an added H. r²SCAN relaxed the likeliest forms, and any that were built by rule, with the charge +2, +1 or 0 when bare and +3, +2, +1, 0 or −1 with the passivant. In each charge that the bare defect or the passivated one held, it also relaxed any new form among the lowest two that another learned potential found from those forms and 32 or more distortions. For the bare and the passivated defect that search had two rounds, whose starts and forms are counted together, repeats included. The second had more and other distortions, and handed up to twice as many forms to r²SCAN. HSE06 relaxed the lowest of them, and further starts. Each charge's lowest state was then solved again with a free spin and a search for lower electronic states. A charge counts only if it stays at the defect, and its periodic images are removed by this study's own solution of Komsa and Pasquarello's model for layered dielectrics. The single points are only of the charges that HSE06 holds. So small a cell can't show a shallow level. A layer's band edges are calculated apart, in the same functional on a k-mesh, and lined up by the potential at its inner atoms. They are the bulk material's, and lack a thin layer's confinement, though a monolayer's are those of the lone sheet. A crystal's have r²SCAN's shift from spin–orbit coupling, which nothing else has, and a glass's lie in the tails of its bands. No energy has vibrations or temperature.", "known_errors": "Against 10 measured activation energies of H₂'s reaction with dangling bonds and of the H's loss, with zero-point terms, HSE06 was 0.35 eV off on average (16% of their size). That missed our marks, but beat predicting no change between like cases. The others' mean misses were: HISS 0.36 eV (17%), r²SCAN 0.39 eV (18%). At the Si and Ge of a channel, its barriers counted from H₂ in the gas were on average 0.33 eV too low (21%), and its energies to free an H atom 0.48 eV too high (18%). Some of the measured barriers count from H₂ dissolved in the oxide, which could move that first error by 0.1 eV (6%) either way. Those are all in Si, SiGe, SiC or SiO₂, and no other material's, passivant's or step's energy was checked. r²SCAN's anharmonic X–H stretches were on average 2.6% from 12 measured ones, some of them on free surfaces. That failed our check, as it did no better between like cases than predicting no change. Against 10 measured levels of dangling bonds at Si and SiC under SiO₂, HSE06 was 0.58 eV off on average (28% of the gap). That failed our check, as it did no better between like cases than predicting no change. On Si its +1/0 levels were on average 0.31 eV too low (28%), and its 0/−1 levels 0.13 eV too high (12%). On SiC those of a C adatom over a second-layer C, which may not be the measured centre, were 2.01 eV too high (62%). Against 46 measured levels of main-group defects in bulk crystals, placed in the middle of such stacks' channels, HSE06 gave a value for 43, and was 0.13 eV off on average (7% of the gap). That missed our marks, but beat predicting no change between like cases. Against 24 measured levels of transition metals placed likewise, HSE06 was 0.18 eV off on average (13% of the gap). That passed our check. Against 9 measured levels in insulators, which are less surely assigned, HSE06 gave a value for 7, and was 0.54 eV off on average (8% of the insulator's calculated gap), mostly too low. That missed our marks, but beat predicting no change between like cases. Against 36 measured valence offsets at insulators, HSE06 was 0.73 eV off on average (36% of their size), mostly too low. That missed our marks, but beat predicting no change between like cases. HSE06's isotropic hyperfine couplings were a median of 22% from 9 measured ones. That missed our marks, but beat predicting no change between like cases. This stack's HSE06 barrier for electrons from the valence edge of In₀.₅Ga₀.₅As into amorphous Al₂O₃, as a mean over its interfaces, is 1.63 eV (48%) under the median of 2 laboratories' measurements. A 4×4 k-mesh moved r²SCAN's formation energies of seven defects by up to 0.03 eV (about 1%) in a stack on Si that is 12 Å wide, and a Si vacancy's by 0.18 eV (about 5%) in one of 11 Å. The search for forms had one round unless the method says two, and it can miss a lower one, above all in a glass. After one round, a harder search put some charge over 0.1 eV lower in r²SCAN in 18 of 70 random defects, by 0.55 eV on average (19% of those formation energies) and up to 1.3. After two, a third round did so in 8 of 50 others, by 0.47 eV on average (23% of those formation energies) and up to 1.0. A state with fewer than two unpaired electrons had our DFT code's light search for lower electronic states, and its standard one lowered none of 180 such states. In 139 defects, VASP's r²SCAN levels on the same structures differed by 0.02 eV on average (0.8% of the first layer's HSE06 gap). In 73 cases drawn at random, a wider search from another seed found a passivated form over 0.1 eV lower in r²SCAN for 21, by up to 3.44 eV (74% of its binding energy). In 69 cases, VASP's r²SCAN binding energy on the same structures differed by 0.03 eV on average (0.5%).", "notes": ["At a level outside the gap of In₀.₅Ga₀.₅As, one of the two charges would in time give its carrier to those bands. It stays at the defect here, since this thin cell's gap is wider or its own atoms hold it.", "Bare: In HSE06 these atoms have left their sites in the clean stack, by up to 1.8 Å: in charge +1 and 0, Al153 and Al189. The energies and levels of such a charge include that rearrangement.", "Bare: In HSE06's charge +1 and 0 the stack has rebonded well beyond the defect, and an atom over 5 Å away has moved by over 1 Å. Its energy and levels include that rearrangement.", "Bare: No vacancy was annealed. An ionic glass can close up around an ionised one, so charge +2 may reach lower forms, which would raise its levels. In two bulk cells of amorphous IGZO, anneals gained 0.5 to 0.9 eV, though much of that may have been the glass's own ageing.", "Bare: The defect may have further levels in its own layer's wider gap, since a charge whose orbital lies in the bands of In₀.₅Ga₀.₅As can't be kept on it here.", "With the passivant: In HSE06's charge +1 and 0 the stack has rebonded well beyond the defect, and an atom over 5 Å away has moved by over 1 Å. Its energy and levels include that rearrangement.", "With the passivant: The defect may have further levels in its own layer's wider gap, since a charge whose orbital lies in the bands of In₀.₅Ga₀.₅As can't be kept on it here.", "With the passivant: A level within about 1 eV of an edge of amorphous Al₂O₃ may be that of a carrier which the glass traps by itself, beside the defect.", "Bare: In HSE06's charge +1 and 0 the atoms that have moved or rebonded reach nearly or right across the cell, so that form may need its own periodic images."], "conventions": "Edges, levels and orbitals count from each functional's own valence edge of In₀.₅Ga₀.₅As, where that layer comes nearest to the bare defect. A built-in field makes that edge vary with depth, which moves any energy that changes the charge. A binding energy is what it takes to remove the passivant, and a reaction energy is negative where passivation gives energy off. An energy at an edge or at mid-gap has the Fermi level there in In₀.₅Ga₀.₅As, and each defect in its lowest held charge. Atoms keep their numbers in the clean stack, added ones follow those, and z runs across the layers. Each near atom is at its periodic image nearest the defect, so a bond may cross the cell's edge. An IAO charge is an atom's charge in our DFT code's intrinsic atomic orbitals.", "band_edges_eV": {"HSE06": {"In₀.₅Ga₀.₅As": {"valence": 0.0, "conduction": 0.52}, "amorphous Al₂O₃": {"valence": -4.09}}, "HISS": {"In₀.₅Ga₀.₅As": {"valence": 0.0, "conduction": 0.84}, "amorphous Al₂O₃": {"valence": -4.68, "conduction": 1.82}}, "TASK": {"In₀.₅Ga₀.₅As": {"valence": 0.0, "conduction": 0.83}, "amorphous Al₂O₃": {"valence": -3.76, "conduction": 2.36}}, "r²SCAN": {"In₀.₅Ga₀.₅As": {"valence": 0.0, "conduction": 0.19}, "amorphous Al₂O₃": {"valence": -3.47, "conduction": 0.9}}, "G₀W₀ from HSE06, in the bulk crystal, on HSE06's scale, with no like correction to the defect's levels": {"known_error": "G₀W₀'s edges aren't shown to be better than the hybrids'. It has no vertex terms or vibrations, its gap of Si is 1.41 eV, or 26% over the 1.12 measured at room temperature, and a start from r²SCAN made seven crystals' gaps 6 to 15% narrower.", "In₀.₅Ga₀.₅As": {"valence": -0.53, "conduction": 0.14}}}, "binding_energy_eV": {"against a free N atom": {"with both in charge 0": {"r²SCAN": 5.74}, "at the valence edge": {"r²SCAN": 5.74}, "at mid-gap": {"r²SCAN": 5.74}, "at the conduction edge": {"r²SCAN": 5.74}}}, "effect on the gap of In₀.₅Ga₀.₅As": {"bare, it is neutral across the gap; with the passivant, it is neutral across the gap": ["HSE06", "TASK", "r²SCAN"], "bare, it has a deep level in the gap; with the passivant, it is neutral across the gap": ["HISS"]}, "lowest_held_charges_as_the_Fermi_level_rises_through_that_gap": {"bare": {"HSE06": ["0"], "HISS": ["+1", "0"], "TASK": ["0"], "r²SCAN": ["0"]}, "passivated": {"HSE06": ["0"], "HISS": ["0"], "TASK": ["0"], "r²SCAN": ["0"]}}, "agreement_of_the_functionals": {"spread_of_the_binding_energy_at_mid-gap": "0.20 eV, or 4% of HSE06's binding energy", "all_give_the_reaction_with_the_elements_one_sign": true}, "bare_at_mid-gap_in_HSE06": [{"charge": "0", "net_spin_moment_mu_B": 0, "atoms": [{"atom": "Al189", "bonds_angstrom": {"O193": 1.725, "O231": 1.733, "O180": 1.863, "As99": 2.437}, "bond_angles_degrees": [91.3, 106.7, 109.1, 111.4, 116.6, 118.3], "iao_charge": 1.12, "iao_charge_in_the_clean_stack": 1.32}, {"atom": "Al238", "bonds_angstrom": {"O187": 1.805, "O155": 1.81, "O232": 1.828, "Ga106": 2.578}, "bond_angles_degrees": [88.3, 98.0, 100.0, 100.4, 105.9, 154.3], "iao_charge": 1.0, "iao_charge_in_the_clean_stack": 1.34}, {"atom": "Ga106", "bonds_angstrom": {"As95": 2.515, "As105": 2.57, "Al238": 2.578, "As108": 2.614}, "bond_angles_degrees": [86.3, 105.9, 106.0, 110.1, 115.3, 129.7], "iao_charge": -0.06, "iao_charge_in_the_clean_stack": 0.38}, {"atom": "Al127", "bonds_angstrom": {"O248": 1.764, "O229": 1.806, "O150": 1.814, "O196": 1.82, "O200": 2.177}, "iao_charge": 1.33, "iao_charge_in_the_clean_stack": 1.31}, {"atom": "O239", "bonds_angstrom": {"Al201": 1.772, "Al225": 1.845, "Al173": 2.048}, "bond_angles_degrees": [89.2, 128.6, 135.7], "iao_charge": -0.89, "iao_charge_in_the_clean_stack": -0.89}, {"atom": "O150", "bonds_angstrom": {"Al143": 1.768, "Al127": 1.814, "Al123": 2.021}, "bond_angles_degrees": [92.4, 116.8, 140.5], "iao_charge": -0.91, "iao_charge_in_the_clean_stack": -0.89}, {"atom": "Al167", "bonds_angstrom": {"O151": 1.733, "O159": 1.757, "O130": 1.768, "O214": 1.782}, "bond_angles_degrees": [90.6, 97.8, 105.8, 108.9, 118.4, 137.1], "iao_charge": 1.38, "iao_charge_in_the_clean_stack": 1.34}, {"atom": "Al153", "bonds_angstrom": {"H110": 1.746, "O217": 1.774, "O109": 1.806, "O244": 1.842, "As99": 2.698}, "iao_charge": 1.15, "iao_charge_in_the_clean_stack": 1.14}], "distances_across_the_defect_angstrom": {"Al238–Ga106": 2.58, "Al189–Al238": 3.79, "Al189–Ga106": 4.1}, "new_bonds_angstrom": {"As99–Al189": 2.44, "Ga104–O193": 2.1, "Ga106–Al238": 2.58, "H110–Al153": 1.75, "Al123–O150": 2.02, "Al148–O231": 2.15, "Al153–O217": 1.77, "Al173–O239": 2.05, "O180–Al189": 1.86, "Al210–O262": 1.92}, "broken_bonds_angstrom": {"Al127–O239": 3.15, "O150–Al167": 2.87, "Al153–O180": 3.62, "Al153–O231": 3.76, "Al168–O217": 3.59, "O187–Al189": 3.4, "Al238–O262": 3.36}, "largest_move_of_a_host_atom_angstrom": {"within 5 Å": 1.6, "beyond": 1.73}, "included_correction_for_periodic_images_eV": 0.0}], "passivated_in_HSE06": [{"charge": "+2", "net_spin_moment_mu_B": 1, "atoms": [{"atom": "N263", "bonds_angstrom": {"Al189": 1.884, "Al238": 1.91, "As102": 1.99, "Ga106": 2.005}, "bond_angles_degrees": [88.3, 102.4, 109.6, 115.0, 116.8, 118.7], "iao_charge": -0.91}, {"atom": "As105", "bonds_angstrom": {"Ga106": 2.493, "In94": 2.676, "Ga104": 2.716}, "bond_angles_degrees": [105.5, 111.6, 127.1], "iao_charge": -0.09, "iao_charge_in_the_clean_stack": -0.25}, {"atom": "Ga101", "bonds_angstrom": {"O111": 1.891, "As86": 2.354, "As97": 2.375}, "bond_angles_degrees": [101.5, 117.9, 136.8], "iao_charge": 0.5, "iao_charge_in_the_clean_stack": 0.34}, {"atom": "As102", "bonds_angstrom": {"N263": 1.99, "Ga100": 2.57, "In90": 2.661}, "bond_angles_degrees": [88.1, 105.4, 113.6], "iao_charge": 0.12, "iao_charge_in_the_clean_stack": -0.29}], "new_bonds_angstrom": {"As102–N263": 1.99, "Ga104–O193": 2.04, "Ga106–N263": 2.01, "H110–Al204": 1.82, "Al189–N263": 1.88, "Al238–N263": 1.91}, "broken_bonds_angstrom": {"Ga101–As102": 4.14}, "largest_move_of_a_host_atom_angstrom": {"within 5 Å": 1.29, "beyond": 0.9}, "hirshfeld_spins": {"As105": 0.7}, "hyperfine_couplings_MHz": [{"atom": "As105", "isotope": "As-75", "isotropic": 30.6, "principal_values": [-204.1, -203.0, 498.8]}, {"atom": "In94", "isotope": "In-115", "isotropic": -163.3, "principal_values": [-165.2, -164.3, -160.5]}, {"atom": "As93", "isotope": "As-75", "isotropic": 37.2, "principal_values": [22.1, 24.3, 65.3]}, {"atom": "As79", "isotope": "As-75", "isotropic": 14.6, "principal_values": [0.9, 1.8, 40.9]}], "localised_orbitals": [{"eV": 0.3, "spin": "down", "filling": 0.0, "largest_shares": {"As105": 0.55}}], "included_correction_for_periodic_images_eV": 0.18}, {"charge": "+1", "net_spin_moment_mu_B": 0, "atoms": [{"atom": "N263", "bonds_angstrom": {"Al238": 1.771, "Al189": 1.795, "Ga106": 1.851}, "bond_angles_degrees": [108.6, 115.0, 124.9], "iao_charge": -1.06}, {"atom": "Al127", "bonds_angstrom": {"O248": 1.768, "O229": 1.804, "O196": 1.814, "O150": 1.817, "O200": 2.19}, "iao_charge": 1.34, "iao_charge_in_the_clean_stack": 1.31}, {"atom": "O239", "bonds_angstrom": {"Al201": 1.776, "Al225": 1.84, "Al173": 2.115}, "bond_angles_degrees": [87.5, 128.8, 141.4], "iao_charge": -0.89, "iao_charge_in_the_clean_stack": -0.89}, {"atom": "Al147", "bonds_angstrom": {"O193": 1.756, "O138": 1.787, "O113": 1.788, "O180": 1.822}, "bond_angles_degrees": [87.2, 100.2, 113.2, 113.3, 117.8, 126.2], "iao_charge_in_the_clean_stack": 1.31}, {"atom": "O176", "bonds_angstrom": {"Al160": 1.776, "Al234": 1.8, "Al222": 1.923}, "bond_angles_degrees": [110.2, 123.1, 125.7], "iao_charge": -0.89, "iao_charge_in_the_clean_stack": -0.89}, {"atom": "O150", "bonds_angstrom": {"Al143": 1.776, "Al127": 1.817, "Al123": 1.995}, "bond_angles_degrees": [93.0, 115.7, 140.2], "iao_charge": -0.9, "iao_charge_in_the_clean_stack": -0.89}, {"atom": "Al167", "bonds_angstrom": {"O151": 1.733, "O159": 1.752, "O130": 1.757, "O214": 1.792}, "bond_angles_degrees": [91.1, 97.4, 104.8, 108.2, 117.1, 139.4], "iao_charge": 1.38, "iao_charge_in_the_clean_stack": 1.34}, {"atom": "Al168", "bonds_angstrom": {"O262": 1.732, "O187": 1.744, "O227": 1.745, "O199": 1.819}, "bond_angles_degrees": [96.8, 106.3, 107.3, 111.2, 112.6, 120.2], "iao_charge": 1.38, "iao_charge_in_the_clean_stack": 1.34}], "new_bonds_angstrom": {"As99–Al189": 2.52, "Ga104–O193": 2.05, "As105–O217": 1.98, "Ga106–N263": 1.85, "Al123–O150": 1.99, "Al173–O239": 2.11, "O176–Al222": 1.92, "Al189–N263": 1.79, "Al210–O262": 2.02, "Al238–N263": 1.77, "Al242–O245": 1.92}, "broken_bonds_angstrom": {"Al127–O239": 3.35, "Al147–O176": 3.09, "O150–Al167": 2.84, "Al168–O217": 3.37, "O187–Al189": 3.02, "Al234–O245": 3.28, "Al238–O262": 3.26}, "largest_move_of_a_host_atom_angstrom": {"within 5 Å": 1.06, "beyond": 1.27}, "included_correction_for_periodic_images_eV": -0.02}, {"charge": "0", "net_spin_moment_mu_B": 1, "atoms": [{"atom": "N263", "bonds_angstrom": {"Al238": 1.769, "Al189": 1.787, "Ga106": 1.858}, "bond_angles_degrees": [109.0, 117.1, 120.4], "iao_charge": -1.07}, {"atom": "As105", "bonds_angstrom": {"Ga106": 2.545, "Ga104": 2.561, "In94": 2.659}, "bond_angles_degrees": [107.8, 108.9, 122.1], "iao_charge": -0.01, "iao_charge_in_the_clean_stack": -0.25}, {"atom": "Al127", "bonds_angstrom": {"O248": 1.775, "O229": 1.817, "O196": 1.822, "O150": 1.828, "O200": 2.072}, "iao_charge": 1.33, "iao_charge_in_the_clean_stack": 1.31}, {"atom": "O239", "bonds_angstrom": {"Al201": 1.76, "Al225": 1.852, "Al173": 2.07}, "bond_angles_degrees": [89.2, 130.1, 138.1], "iao_charge": -0.89, "iao_charge_in_the_clean_stack": -0.89}, {"atom": "Al147", "bonds_angstrom": {"O193": 1.754, "O113": 1.787, "O138": 1.792, "O180": 1.824}, "bond_angles_degrees": [87.0, 99.6, 112.1, 115.0, 119.6, 125.1], "iao_charge_in_the_clean_stack": 1.31}, {"atom": "O176", "bonds_angstrom": {"Al160": 1.774, "Al234": 1.804, "Al222": 1.923}, "bond_angles_degrees": [109.9, 122.5, 126.5], "iao_charge": -0.89, "iao_charge_in_the_clean_stack": -0.89}, {"atom": "O150", "bonds_angstrom": {"Al143": 1.769, "Al127": 1.828, "Al123": 2.021}, "bond_angles_degrees": [92.8, 116.0, 139.4], "iao_charge": -0.9, "iao_charge_in_the_clean_stack": -0.89}, {"atom": "Al167", "bonds_angstrom": {"O151": 1.736, "O159": 1.751, "O130": 1.758, "O214": 1.785}, "bond_angles_degrees": [90.9, 97.8, 106.1, 107.9, 116.2, 139.0], "iao_charge": 1.38, "iao_charge_in_the_clean_stack": 1.34}], "new_bonds_angstrom": {"As99–Al189": 2.53, "Ga104–O193": 2.05, "Ga106–N263": 1.86, "Al123–O150": 2.02, "Al173–O239": 2.07, "O176–Al222": 1.92, "Al189–N263": 1.79, "Al210–O262": 2.16, "Al238–N263": 1.77, "Al242–O245": 1.94}, "broken_bonds_angstrom": {"Al127–O239": 3.34, "Al147–O176": 3.09, "O150–Al167": 2.84, "Al168–O217": 3.42, "O187–Al189": 3.04, "Al234–O245": 3.24, "Al238–O262": 3.19}, "largest_move_of_a_host_atom_angstrom": {"within 5 Å": 1.06}, "hyperfine_couplings_MHz": [{"atom": "As105", "isotope": "As-75", "isotropic": 194.2, "principal_values": [-31.3, -31.0, 645.0]}, {"atom": "Ga104", "isotope": "Ga-69", "isotropic": -151.8, "principal_values": [-158.5, -155.2, -141.6]}, {"atom": "As95", "isotope": "As-75", "isotropic": 41.4, "principal_values": [24.6, 25.9, 73.6]}, {"atom": "As93", "isotope": "As-75", "isotropic": 46.3, "principal_values": [32.2, 33.8, 72.9]}], "localised_orbitals": [{"eV": 0.84, "spin": "down", "filling": 0.0, "share_on_the_near_atoms": 0.58, "largest_shares": {"As105": 0.47}}], "included_correction_for_periodic_images_eV": -0.04, "near_atoms_angstrom": {"N263": [0.0, 0.0, 0.0], "Al238": [-0.28, -0.76, 1.57], "Al189": [1.06, 1.42, 0.22], "Ga106": [-1.44, 0.08, -1.17], "O187": [-0.45, 2.75], "O193": [0.17, 2.91, 0.54], "O231": [2.25, 1.3, 1.56], "O155": [-1.65, -1.87, 1.81], "As102": [2.41, -1.7, -1.0], "O232": [1.03, -1.38, 2.63], "As95": [-0.32, 0.29, -3.35], "As108": [-2.98, -1.88, -0.83], "As105": [-2.71, 2.27, -0.94], "O262": [-3.2, 0.44, 2.05], "Al168": [-2.06, 1.29, 3.0], "As99": [2.94, 2.27, -1.25], "In90": [1.28, -1.75, -3.26], "Ga104": [-0.98, 4.14, -0.61], "Al147": [0.71, 3.99, 1.81], "O180": [2.5, 3.84, 2.13], "O138": [0.09, 3.78, 3.48], "O113": [-0.05, 5.31], "Al234": [0.66, 0.97], "In94": [-4.57, 2.39, -2.83], "Al173": [-1.76, 4.13, 4.14], "O176": [1.08, 2.72], "O214": [-1.47, 3.14, 5.65], "Al160": [-0.05, -5.43, 4.08], "Al123": [-2.54, 1.71, 6.14], "Al222": [2.88, -5.28, 3.34], "O159": [0.92, 4.23, 6.12], "O248": [-4.31, 1.71, 6.07], "O239": [-3.53, 4.78, 4.99], "Al167": [-0.63, 4.07, 6.92], "Al225": [-5.35, 4.58, 4.7], "Al201": [-2.64, 6.08, 5.78], "O150": [-3.01, 2.79, 7.79], "O200": [5.65, 3.32, 5.94], "O130": [-1.55, 7.13], "Al127": [-4.79, 2.81, 7.38], "O151": [-0.34, 3.98, 8.63], "O196": [-5.61, 1.45, 8.27], "Al143": [-2.61, 2.85, 9.51], "O229": [4.24, 8.24]}}, {"charge": "−1", "net_spin_moment_mu_B": 0, "atoms": [{"atom": "N263", "bonds_angstrom": {"Al238": 1.763, "Al189": 1.787, "Ga106": 1.874}, "bond_angles_degrees": [108.1, 116.6, 117.7], "iao_charge": -1.08}, {"atom": "O150", "bonds_angstrom": {"Al143": 1.769, "Al127": 1.86, "Al123": 2.062}, "bond_angles_degrees": [88.7, 119.7, 139.6], "iao_charge": -0.9, "iao_charge_in_the_clean_stack": -0.89}, {"atom": "Al167", "bonds_angstrom": {"O151": 1.736, "O130": 1.76, "O159": 1.783, "O214": 1.798}, "bond_angles_degrees": [90.4, 93.9, 106.4, 107.5, 113.4, 145.0], "iao_charge": 1.37, "iao_charge_in_the_clean_stack": 1.34}, {"atom": "Al168", "bonds_angstrom": {"O262": 1.705, "O187": 1.737, "O227": 1.757, "O199": 1.804}, "bond_angles_degrees": [97.8, 105.8, 106.9, 108.5, 113.8, 121.1], "iao_charge": 1.37, "iao_charge_in_the_clean_stack": 1.34}, {"atom": "O217", "bonds_angstrom": {"Al125": 1.676, "Al210": 1.704}, "bond_angles_degrees": [109.8], "iao_charge_in_the_clean_stack": -0.91}, {"atom": "O187", "bonds_angstrom": {"Al168": 1.737, "Al148": 1.778, "Al238": 1.843}, "bond_angles_degrees": [97.2, 115.4, 132.3], "iao_charge": -0.9, "iao_charge_in_the_clean_stack": -0.87}, {"atom": "Al189", "bonds_angstrom": {"O193": 1.735, "O231": 1.775, "N263": 1.787, "As99": 2.577}, "bond_angles_degrees": [87.2, 103.3, 107.3, 114.0, 118.2, 122.1], "iao_charge": 1.1, "iao_charge_in_the_clean_stack": 1.32}, {"atom": "Al238", "bonds_angstrom": {"N263": 1.763, "O155": 1.771, "O232": 1.799, "O187": 1.843}, "bond_angles_degrees": [85.6, 102.2, 104.1, 107.3, 124.5, 124.8], "iao_charge": 1.26, "iao_charge_in_the_clean_stack": 1.34}], "new_bonds_angstrom": {"As99–Al189": 2.58, "Ga104–O193": 2.12, "Ga106–N263": 1.87, "Al123–O150": 2.06, "Al189–N263": 1.79, "Al210–O262": 2.18, "Al238–N263": 1.76}, "broken_bonds_angstrom": {"O150–Al167": 2.59, "Al168–O217": 3.49, "O187–Al189": 2.96, "Al238–O262": 3.22}, "largest_move_of_a_host_atom_angstrom": {"within 5 Å": 1.1, "beyond": 1.18}, "included_correction_for_periodic_images_eV": 0.08}], "higher_forms_with_the_passivant": {"charge +1": {"r²SCAN": [{"eV_higher": 0.51, "net_spin_moment_mu_B": 0, "new_bonds_angstrom": {"As99–Al189": 2.54, "Ga104–O193": 2.01, "As105–O217": 2.03, "Ga106–N263": 1.87, "Al123–O150": 2.0, "Al173–O239": 2.16, "O176–Al222": 2.03, "Al189–N263": 1.8, "Al210–O262": 2.04, "Al238–N263": 1.77}, "broken_bonds_angstrom": {"Ga104–As105": 3.29, "Al127–O239": 3.28, "Al147–O176": 2.35, "O150–Al167": 2.84, "Al168–O217": 3.41, "O187–Al189": 2.96, "Al238–O262": 3.22}}, {"eV_higher": 0.76, "net_spin_moment_mu_B": 0, "new_bonds_angstrom": {"As99–Al189": 2.57, "Ga106–N263": 1.86, "Al123–O150": 2.04, "Al189–N263": 1.8, "Al210–O262": 2.2, "Al238–N263": 1.78}, "broken_bonds_angstrom": {"O150–Al167": 2.62, "Al168–O217": 3.43, "O187–Al189": 2.9, "Al238–O262": 3.14}}, {"eV_higher": 0.94, "net_spin_moment_mu_B": 0, "new_bonds_angstrom": {"Ga104–O193": 2.0, "As105–O217": 2.02, "Ga106–N263": 1.87, "Al123–O150": 2.01, "Al173–O239": 2.16, "O176–Al222": 2.11, "Al189–N263": 1.79, "Al210–O262": 2.14, "Al238–N263": 1.77}, "broken_bonds_angstrom": {"Ga104–As105": 3.27, "Al127–O239": 3.23, "O150–Al167": 2.83, "Al168–O217": 3.42, "O187–Al238": 2.9, "Al238–O262": 3.73}}, {"eV_higher": 0.99, "net_spin_moment_mu_B": 0, "new_bonds_angstrom": {"As102–N263": 2.0, "Ga106–N263": 2.02, "H110–Al204": 1.82, "Al189–N263": 1.88, "Al238–N263": 1.91}, "broken_bonds_angstrom": {"Ga101–As102": 4.09}}]}, "charge 0": {"r²SCAN": [{"eV_higher": 0.52, "net_spin_moment_mu_B": 1, "new_bonds_angstrom": {"As99–Al189": 2.57, "Ga106–N263": 1.86, "Al123–O150": 2.05, "Al189–N263": 1.79, "Al210–O262": 2.22, "Al238–N263": 1.77}, "broken_bonds_angstrom": {"O150–Al167": 2.6, "Al168–O217": 3.44, "O187–Al189": 2.91, "Al238–O262": 3.14}}, {"eV_higher": 1.47, "net_spin_moment_mu_B": 1, "new_bonds_angstrom": {"As102–N263": 2.02, "Ga106–N263": 2.02, "H110–Al204": 1.87, "Al189–N263": 1.86, "Al238–N263": 1.9}, "broken_bonds_angstrom": {"Ga101–As102": 3.41}}]}, "charge −1": {"r²SCAN": [{"net_spin_moment_mu_B": 0, "new_bonds_angstrom": {"Ga106–N263": 1.87, "H110–Al204": 1.93, "Al189–N263": 1.78, "Al238–N263": 1.8}}, {"eV_higher": 0.4, "net_spin_moment_mu_B": 0, "new_bonds_angstrom": {"Ga106–N263": 1.87, "Al189–N263": 1.78, "Al238–N263": 1.8}}]}}, "charges_tried_and_not_held_with_the_passivant": {"HSE06": {"+3": "the charge or a change of bonds went elsewhere in the stack"}, "r²SCAN": {"+3": "a hole lay in the stack's own filled states, wholly or in part"}}, "run_times": ["r²SCAN relaxation in our DFT code (262 atoms): 150 s on 16 vCPUs (AMD EPYC).", "search of the defect's forms with the learned potential PET-MAD, 4 runs (261 to 262 atoms): 248 to 393 s each on 16 vCPUs (AMD EPYC, Intel Xeon).", "r²SCAN single point with a search for lower states in our DFT code (262 atoms): 126 s on 32 vCPUs (AMD EPYC).", "r²SCAN rough single points on the proposed forms in our DFT code, 11 runs (261 to 262 atoms): 65 to 299 s each on 16 vCPUs (AMD EPYC, AMD EPYC 9755, Intel Xeon, Intel Xeon 6975P-C).", "r²SCAN relaxation in our DFT code, 60 runs (261 to 262 atoms): 14 to 56 s each on one H100.", "relaxations with a learned potential, and not DFT, 14 runs (261 to 262 atoms): 5 to 21 s each on one shared H100.", "r²SCAN single point with a search for lower states in our DFT code, 11 runs (261 to 262 atoms): 17 to 22 s each on one H100.", "HSE06 relaxation in our DFT code (262 atoms): 30 s on one H200.", "HSE06 single point with a search for lower states in our DFT code (262 atoms): 59 s on one H200.", "HSE06 relaxation in our DFT code, 9 runs (261 to 262 atoms): 24 to 59 s each on one H100.", "HSE06 single point with a search for lower states in our DFT code, 6 runs (261 to 262 atoms): 56 to 69 s each on one H100.", "HISS single point with a search for lower states in our DFT code, 7 runs (261 to 262 atoms): 71 to 94 s each on one H100.", "TASK single point with a search for lower states in our DFT code, 6 runs (261 to 262 atoms): 16 to 27 s each on one H100.", "TASK single point with a search for lower states in our DFT code (262 atoms): 118 s on 32 vCPUs (AMD EPYC)."]}